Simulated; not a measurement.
{"formula": "InAlAs2", "space_group": "I-42d", "property": "lattice thermal conductivity", "of": {"temperature_K": 300}, "method": {"name": "the phonons' Boltzmann equation with three-phonon, four-phonon and isotope scattering, and wave-like tunnelling between branches, on forces from r²SCAN+rVV10", "program": "The DFT code, phono3py 4.13 and FourPhonon 1.3, with our own scripts for the force constants", "known_error": "In our test of r²SCAN near 300 K on 44 crystals that are bonded in three dimensions, it lay typically 13% above single crystals' measured values and 50% above polycrystals', and one in ten was off by a factor of 2."}, "notes": ["In and Al are ordered here on sites with like surroundings, over which a real sample may mix them at random. The conductivity is the ordered model's. Scattering by disorder is left out, so the disordered alloy's may be several times lower, above all where it mixes unlike masses.", "The conductivity is a mean over directions, for the perfect lattice as it is at 0 K, whether or not that survives to this temperature.", "The force constants were fitted to the forces in 140 randomly displaced supercells, with Born charges found by perturbation theory with r²SCAN.", "The strongest bonds set the cubic forces' share, which says little of a loosely held atom.", "The carriers' medians are weighted by the heat that each mode carries, and that of the free path needn't be the product of the other two. These medians follow whichever modes still carry the heat, so more scattering can raise them.", "Branches are counted from the lowest at each wavevector.", "The phonons' mesh has 1,210 wavevectors, and a listed mode's share of the heat is that of all its equivalent wavevectors together. The modes nearest Γ also stand for the longer waves that the mesh misses, so their shares, and those of the lowest frequencies, depend on the mesh.", "Tunnelling between branches is in the conductivity, and is left out of the shares of the heat and of the medians. Tunnelling isn't calculated again for any figure in grains, with one isotope or without four-phonon scattering.", "The grains' walls are taken to scatter every phonon.", "Wavevectors q are in the reciprocal axes of the conventional cell.", "The remaining notes are on the crystal's structure and ground state.", "The gap in r²SCAN+rVV10 is typically 20 to 30% too narrow, by our tests."], "values": {"conductivity_W_per_m_K": 19, "conductivity_by_axis_W_per_m_K": {"a": 20, "b": 20, "c": 18}, "isotopically_pure_conductivity_W_per_m_K": 19, "conductivity_in_100_nm_grains_W_per_m_K": 6.4, "lattice_thermal_diffusivity_mm2_per_s": 13, "isochoric_heat_capacity_MJ_per_m3_K": 1.51, "heat_carriers": {"median_free_path_nm": 380, "median_speed_km_per_s": 2.4, "median_lifetime_ps": 120, "percent_of_heat_capacity_that_carries_half_the_heat": 0.7}, "frequency_below_which_heat_is_carried_cm-1": {"50%": 38, "90%": 95}, "percent_of_heat_by_frequency_cm-1": {"0 to 20": 10, "20 to 40": 42, "40 to 60": 25, "60 to 80": 9, "80 to 100": 4, "100 to 120": 2, "120 to 140": 2, "140 to 160": 1, "over 160": 4}, "percent_of_heat_by_branch": {"1": 28, "2": 26, "3": 25, "4": 3, "5": 4, "6": 4, "7 to 24": 10}, "modes_that_carry_the_most_heat": [{"branch": 3, "at": "q = (1/11, 0, 0)", "equivalent_wavevectors": 4, "frequency_cm-1": 24, "speed_km_per_s": 4.5, "lifetime_ps": 490, "percent_of_heat": 6.3}, {"branch": 3, "at": "q = (1/11, 0, 1/5)", "equivalent_wavevectors": 8, "frequency_cm-1": 38, "speed_km_per_s": 4.6, "lifetime_ps": 200, "percent_of_heat": 4.9}, {"branch": 3, "at": "q = (0, 0, 1/5)", "equivalent_wavevectors": 2, "frequency_cm-1": 26, "speed_km_per_s": 4.4, "lifetime_ps": 470, "percent_of_heat": 3.3}, {"branch": 1, "at": "q = (1/11, 0, 0)", "equivalent_wavevectors": 4, "frequency_cm-1": 15, "speed_km_per_s": 2.9, "lifetime_ps": 560, "percent_of_heat": 3.0}, {"branch": 2, "at": "q = (1/11, 0, 1/5)", "equivalent_wavevectors": 8, "frequency_cm-1": 24, "speed_km_per_s": 3.0, "lifetime_ps": 230, "percent_of_heat": 2.4}, {"branch": 3, "at": "q = (1/11, 1/11, 0)", "equivalent_wavevectors": 4, "frequency_cm-1": 36, "speed_km_per_s": 4.7, "lifetime_ps": 180, "percent_of_heat": 2.2}, {"branch": 2, "at": "q = (1/11, 0, 0)", "equivalent_wavevectors": 4, "frequency_cm-1": 16, "speed_km_per_s": 2.9, "lifetime_ps": 400, "percent_of_heat": 2.1}, {"branch": 3, "at": "q = (1/11, 1/11, 1/5)", "equivalent_wavevectors": 8, "frequency_cm-1": 48, "speed_km_per_s": 4.6, "lifetime_ps": 94, "percent_of_heat": 2.0}], "heat_capacity_weighted_anharmonic_linewidth_percent_of_frequency": 0.42, "cubic_forces_at_classical_thermal_displacements_percent_of_harmonic": 17, "four_phonon_percent_of_heat_carrying_phonons_scattering": 13, "tunnelling_percent_of_conductivity": 1}, "structure": {"cell": {"a": 5.871, "c": 11.689}, "sites": [["In", "4a", 0, 0, 0], ["Al", "4b", 0, 0, 0.5], ["As", "8d", 0.2761, 0.25, 0.125]], "relaxed_in": "r²SCAN+rVV10", "starting_structure": "a calculated one from the Alexandria database"}, "ground_state": {"method": "r²SCAN+rVV10", "program": "dft", "energy_above_hull_meV_per_atom": 0, "magnetic_order": "none"}, "notes_on_the_results": {"notes": ["The conductivity would be 17% higher without four-phonon scattering, and 1% lower in the relaxation-time approximation.", "Our own correction for the longest sound waves, which phono3py's mesh samples poorly, gives 14% of the conductivity.", "A separate calculation of its harmonic spectrum, by frozen waves, found no imaginary mode at its own wavevectors.", "The remaining notes are on the crystal's structure and ground state.", "An estimate puts this formula's other structure higher. It rests on a stored DFT result in the DFT code's r²SCAN, shifted by a fit to the scale of the DFT code's r²SCAN+rVV10. Only the shift depends on a structure that a learned potential relaxed."]}, "run_times": {"this_property": ["Drawing of randomly displaced supercells: 1 s on 4 vCPUs (Intel Xeon).", "r²SCAN+rVV10 single point, 116 runs: from 7 s (32 atoms, 9 k-points) to 25 s (40 atoms, 12 k-points) on 16 vCPUs, summing to 24 min.", "r²SCAN+rVV10 single point, 28 runs (24 atoms): from 17 s (9 k-points) to 37 s (12 k-points) on 4 vCPUs, summing to 12 min.", "r²SCAN DFPT permittivity and Born charges with their ground state (8 atoms, 147 k-points, 8×8×8 k-mesh for the density and further k-points of its own for the field's response): 35 s on 16 vCPUs (AMD EPYC).", "phono3py and FourPhonon, phonon Boltzmann transport with three-phonon scattering and randomly sampled four-phonon processes, after a fit of force constants to given forces (8 atoms, 1,210 three-phonon q-points): 2.8 min on 16 vCPUs (Intel Xeon).", "Together these used 8.0 vCPU-hours."]}}